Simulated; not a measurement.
{"formula": "InTe2Se", "space_group": "P2_1/m", "property": "plasma frequency and Fermi velocity", "method": {"name": "r²SCAN+rVV10", "program": "The DFT code and BoltzTraP2 26.3.1", "known_error": "In our tests on 28 metals, its plasma frequencies missed the measured ones by 13% in the median and were mostly too high, most of all in the magnets Fe and FeSn, at 1.7 and 2.6 times the measured."}, "notes": ["BoltzTraP2 interpolated the bands from 1783 irreducible k-points. The sums over the Fermi surface are at 300 K, without spin–orbit coupling. The plasma frequency is Drude's, unscreened. All electrons are taken to have one mean free path λ, which isn't calculated. Correlations that make electrons heavier are left out."], "structure": {"cell": {"a": 4.406, "b": 4.289, "c": 12.587, "beta": 90.52}, "sites": [["In", "2e", 0.1025, 0.25, 0.117], ["Te", "2e", 0.2194, 0.25, 0.3411], ["Te", "2e", 0.2811, 0.25, 0.6391], ["Se", "2e", 0.2726, 0.25, 0.915]], "relaxed_in": "r²SCAN+rVV10", "starting_structure": "a calculated one from the Alexandria database"}, "values": {"plasma_frequency_eV": 6.26, "rms_fermi_velocity_1e5_m_per_s": 15.6, "resistivity_times_mean_free_path_1e-16_ohm_m2": 19.6, "lowest_plasma_frequency_eV": 0.41, "highest_plasma_frequency_eV": 7.81, "resistivity_times_mean_free_path_along_best_axis_1e-16_ohm_m2": 12.7, "resistivity_times_mean_free_path_along_worst_axis_1e-16_ohm_m2": null}, "ground_state": {"method": "r²SCAN+rVV10", "program": "dft", "energy_above_hull_meV_per_atom": 85, "magnetic_order": "none"}, "notes_on_the_results": {"notes": ["The plasma frequency is 7.81 eV along a, 7.51 along b and 0.41 along c, with a root mean square of 6.26.", "The resistivity times λ is 12.7 × 10⁻¹⁶ Ω m² along a, 13.6 along b and 4000 along c, with a harmonic mean of 19.6. A product of over 999 isn't given as a value, since it is only rough, and the k-mesh's noise can make it far too low."]}, "run_times": {"this_property": ["r²SCAN+rVV10 single point with band energies, 7 runs (8 atoms, 196 k-points): from 10 s (bands at 95 k-points) to 37 s (bands at 1,783 k-points) on 16 vCPUs (AMD EPYC), summing to 2.1 min.", "BoltzTraP2, band interpolation and Boltzmann transport, 4 runs (8 atoms, 4 bands): from 9 s (248 irreducible k-points) to 20 s (1,783 irreducible k-points) on 4 vCPUs (Intel Xeon), summing to 51 s.", "Together these used 36 vCPU-minutes."]}}